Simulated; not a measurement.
{"formula": "SnS1.741Te0.259", "space_group": "P-3m1", "property": "random alloy", "of": {"alloy": "Sn(S1-xTex)2", "x": 0.13}, "method": {"name": "r²SCAN+rVV10 on a special quasirandom cell of 81 atoms, at 0 K and without the entropy of mixing; the gap is HSE06's without spin–orbit coupling, self-consistent on one k-point, plus what a dense mesh adds in the end members, and with degenerate band edges averaged", "program": "The DFT code, and icet 4.0 for the arrangement", "known_error": "In our tests on 150 semiconductors to which it gave 1 to 4 eV, HSE06 missed the measured gap by 0.3 eV on average, and was up to about 1 eV too narrow in ionic ones."}, "notes": ["The distances are means over each shared site's 3 nearest atoms."], "structure": {"cell": {"a": 3.718, "c": 6.191}, "sites": [["Sn", "1a", 0, 0, 0], [{"S": 0.87, "Te": 0.13}, "2d", "1/3", "2/3", 0.2426]], "relaxed_in": "r²SCAN+rVV10", "starting_structure": "one between the relaxed SnS2 and SnTe2, both begun in the structure of SnS2, which is a measured one from the Crystallography Open Database"}, "values": {"band_gap_eV": 1.49, "band_gap_with_spin_orbit_eV": 1.42, "gap_type": null, "bowing_at_this_x_eV": null, "end_members_gaps_in_this_structure_eV": {"SnS2": 2.32}, "mixing_energy_meV_per_atom": 21.0, "interaction_parameter_eV_per_shared_site": 0.28, "formation_energy_eV_per_atom": -0.452, "density_g_per_cm3": 4.65, "volume_Å3_per_atom": 24.7, "volume_above_vegards_law_percent": 2.3, "mean_nearest_neighbour_distances_Å": {"Sn–S": 2.59, "Sn–Te": 2.87}}, "ground_state": {"method": "r²SCAN+rVV10", "program": "dft", "energy_above_hull_meV_per_atom": 27}, "notes_on_the_results": {"notes": ["The valence top has only 15% of its weight at Γ. So the gap is neither direct nor indirect, and may be that of an impurity level within SnS2's gap.", "The gap with spin–orbit coupling is HSE06's, less the 0.07 eV that the coupling takes from r²SCAN+rVV10's gap in this cell.", "The bowing has no value, since SnTe2 has no gap in this structure.", "Among measured and predicted phases the hull is of SnS2 (P-3m1), Sn3Te4 (R-3m) and Te, and lies 6 meV per atom below the end members in this structure, from which the mixing energy is taken.", "The structure is the supercell's average, in SnS2's symmetry, and the atoms lie up to 0.38 Å from its sites. A learned potential took the relaxation's first steps, and DFT finished it.", "The formation energy is relative to grey Sn, orthorhombic S₈ and trigonal Te."]}, "run_times": {"this_property": ["The learned potential PET-MAD, first guess at the structure, which DFT may not use, 2 runs (3 atoms): 9 to 13 s each on 4 vCPUs (Intel Xeon).", "r²SCAN+rVV10 single point, 2 runs (3 atoms): 8 s (108 k-points) and 10 s (144 k-points, spin-polarised) on 4 vCPUs (AMD EPYC 7R43).", "r²SCAN+rVV10 relaxation, 2 runs (3 atoms): 5 s (144 k-points, 7 steps) and 12 s (700 k-points, 4 steps) on 4 vCPUs (Intel Xeon).", "r²SCAN+rVV10 single point with band energies, 3 runs (3 atoms, 196 k-points): from 3 s (bands at 15 k-points) to 5 s (bands at 127 k-points) on 4 vCPUs (Intel Xeon 6975P-C), summing to 12 s.", "r²SCAN+rVV10+SOC single point with band energies (3 atoms, 108 k-points, bands at 12 k-points): 4 s on 4 vCPUs (Intel Xeon 6975P-C).", "r²SCAN+rVV10 single point, 5 runs (3 atoms): from 6 s (450 k-points, light settings) to 9 s (216 k-points) on 4 vCPUs (Intel Xeon), summing to 39 s.", "r²SCAN+rVV10 relaxation (3 atoms, 450 k-points, 10 steps): 18 s on 4 vCPUs (Intel Xeon).", "r²SCAN+rVV10 relaxation, 2 runs: 23 s (3 atoms, 2,560 k-points, 9 steps) and 1.7 min (81 atoms, 2×2×2 k-mesh, 7 steps) on 16 vCPUs (Intel Xeon).", "r²SCAN+rVV10 single point with band energies, 2 runs (3 atoms): 4 s (27 k-points, bands at 7 k-points) and 15 s (450 k-points, bands at 258 k-points) on 4 vCPUs (Intel Xeon).", "r²SCAN+rVV10 single point with band energies (81 atoms, 1 k-point, bands at 14 k-points): 1.8 min on 16 vCPUs (Intel Xeon).", "The learned potential PET-MAD, relaxations of the shaken end members, with the choice of their supercell (81 atoms): 31 s on 4 vCPUs (Intel Xeon).", "HSE06 single point with band energies, 3 runs (3 atoms, bands at 7 k-points): from 12 s (27 k-points) to 27 s (196 k-points) on 16 vCPUs (Intel Xeon), summing to 52 s.", "icet and the learned potential PET-MAD, search for a special quasirandom structure, and its relaxation to start DFT from (81 atoms): 40 s on 4 vCPUs (Intel Xeon).", "r²SCAN+rVV10+SOC single point with band energies (3 atoms, 27 k-points, bands at 7 k-points): 7 s on 4 vCPUs (Intel Xeon).", "r²SCAN+rVV10+SOC single point with band energies (81 atoms, 1 k-point, bands at 2 k-points): 78 s on 16 vCPUs (Intel Xeon).", "HSE06 single point with unfolded bands (81 atoms, 1 k-point, bands at 6 k-points): 71 min on 16 vCPUs (Intel Xeon).", "Together these used 21 vCPU-hours.", "Of these, the runs added for a random alloy's supercell (methods run: a learned potential, r²SCAN+rVV10, HSE06, r²SCAN+rVV10+SOC) used 21 vCPU-hours.", "A calculation may also rest on runs that weren't added for it.", "Its runs, timed or not, include those on its pure end members."]}}